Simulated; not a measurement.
{"defect": "N in place of C", "passivant": "H", "place": "1.5 Å into the 4H-SiC from interface 1, the Si face, (0001), of 4H-SiC under SiO₂", "stack": "SiO₂ on the polar faces of 4H-SiC", "series": ["H beside N on the C site of 4H-SiC in a stack of SiO₂ on the polar faces of 4H-SiC, by its depth at interface 1, the Si face, (0001), of 4H-SiC under SiO₂"], "model": "The clean cell has 282 atoms and is 11.1 × 11.1 Å in the plane. It repeats 15 Å of 4H-SiC and 11 Å of amorphous SiO₂, with no vacuum. In the plane the 4H-SiC has r²SCAN's lattice constant (a = 3.078 Å). The film is one small, fully bonded network of about 2.2 g/cm³, which stands in for the glass. Interface 1 has 11 Si–O bonds to the film, with one C adatom on three Si. Interface 2 has eight C–Si and three C–O bonds to the film. The cell is one of 48 networks that were annealed by switching bonds under a model of springs, with eight H atoms on chosen sorts of site. The learned potential PET-MAD relaxed the lowest, and r²SCAN chose among eight for a low energy, a clean gap, a small field in the channel and a usual density. The cell was aged until 47 anneals and pushes with PET-MAD proposed nothing that r²SCAN put 0.01 eV lower. r²SCAN then relaxed its atoms and its period. A real interface has many local structures, and this is only one.", "method": "Plane-wave PAW DFT in our DFT code, with waves that fade out about a cutoff of 510 eV and end at 561, the one k-point (¼, ¼, ¼) and 0.01 eV of Gaussian smearing. The meta-GGA r²SCAN and the screened hybrid HSE06 each relaxed all the atoms, at a fixed lattice. The learned potential PET-MAD, which knows no charge, relaxed 54 starts of the bare defect and 82 with the passivant, and proposed their forms. Rough neutral single points, and then the relaxed states' orbitals, suggested which charges could be stable with the Fermi level between about -1.6 and 4.7 eV on HSE06's scale below. No charge past ±4 was tried, nor past ±2 in a cell that differs from the clean one only by an O atom or an added H. r²SCAN relaxed the likeliest forms, and any that were built by rule, with the charge +3, +2, +1, 0 or −1 when bare and +2, +1 or 0 with the passivant. In each charge that the bare defect or the passivated one held, it also relaxed any new form among the lowest two that another learned potential found from those forms and 32 or more distortions. For the bare and the passivated defect that search had two rounds, whose starts and forms are counted together, repeats included. The second had more and other distortions, and handed up to twice as many forms to r²SCAN. Since the first binding energies suggested that the two cells had settled differently, each was then also started from the other's stable states, with the passivant taken out or put in as ions. HSE06 relaxed the lowest of them, and further starts. Each charge's lowest state was then solved again with a free spin and a search for lower electronic states. A charge counts only if it stays at the defect, and its periodic images are removed by this study's own solution of Komsa and Pasquarello's model for layered dielectrics. The single points are only of the charges that HSE06 holds. So small a cell can't show a shallow level. A layer's band edges are calculated apart, in the same functional on a k-mesh, and lined up by the potential at its inner atoms. They are the bulk material's, and lack a thin layer's confinement, though a monolayer's are those of the lone sheet. A crystal's have r²SCAN's shift from spin–orbit coupling, which nothing else has, and a glass's lie in the tails of its bands. No energy has vibrations or temperature.", "known_errors": "Against 10 measured activation energies of H₂'s reaction with dangling bonds and of the H's loss, with zero-point terms, HSE06 was 0.35 eV off on average (16% of their size). That missed our marks, but beat predicting no change between like cases. The others' mean misses were: HISS 0.36 eV (17%), r²SCAN 0.39 eV (18%). At the Si and Ge of a channel, its barriers counted from H₂ in the gas were on average 0.33 eV too low (21%), and its energies to free an H atom 0.48 eV too high (18%). Some of the measured barriers count from H₂ dissolved in the oxide, which could move that first error by 0.1 eV (6%) either way. Those are all in Si, SiGe, SiC or SiO₂, and no other material's, passivant's or step's energy was checked. r²SCAN's anharmonic X–H stretches were on average 2.6% from 12 measured ones, some of them on free surfaces. That failed our check, as it did no better between like cases than predicting no change. Against 10 measured levels of dangling bonds at Si and SiC under SiO₂, HSE06 was 0.58 eV off on average (28% of the gap). That failed our check, as it did no better between like cases than predicting no change. On Si its +1/0 levels were on average 0.31 eV too low (28%), and its 0/−1 levels 0.13 eV too high (12%). On SiC those of a C adatom over a second-layer C, which may not be the measured centre, were 2.01 eV too high (62%). On the hollow site, which was tried afterwards, its +1/0 level was 0.43 eV too low (13%), and its 0/−1 level 0.92 eV too high (28%). Against 46 measured levels of main-group defects in bulk crystals, placed in the middle of such stacks' channels, HSE06 gave a value for 43, and was 0.13 eV off on average (7% of the gap). That missed our marks, but beat predicting no change between like cases. Against 24 measured levels of transition metals placed likewise, HSE06 was 0.18 eV off on average (13% of the gap). That passed our check. Against 9 measured levels in insulators, which are less surely assigned, HSE06 gave a value for 7, and was 0.54 eV off on average (8% of the insulator's calculated gap), mostly too low. That missed our marks, but beat predicting no change between like cases. Against 36 measured valence offsets at insulators, HSE06 was 0.73 eV off on average (36% of their size), mostly too low. That missed our marks, but beat predicting no change between like cases. HSE06's isotropic hyperfine couplings were a median of 22% from 9 measured ones. That missed our marks, but beat predicting no change between like cases. This stack's HSE06 barrier for holes from 4H-SiC into amorphous SiO₂, at its (0001) face, is 0.64 eV (23%) under the median of 4 laboratories' measurements, which span 1.1 eV. This stack's HSE06 barrier for electrons from the valence edge of 4H-SiC into amorphous SiO₂, at its (0001) face, is 0.72 eV (12%) under one laboratory's measurement. A 4×4 k-mesh moved r²SCAN's formation energies of seven defects by up to 0.03 eV (about 1%) in a stack on Si that is 12 Å wide, and a Si vacancy's by 0.18 eV (about 5%) in one of 11 Å. The search for forms had one round unless the method says two, and it can miss a lower one, above all in a glass. After one round, a harder search put some charge over 0.1 eV lower in r²SCAN in 18 of 70 random defects, by 0.55 eV on average (19% of those formation energies) and up to 1.3. After two, a third round did so in 8 of 50 others, by 0.47 eV on average (23% of those formation energies) and up to 1.0. A state with fewer than two unpaired electrons had our DFT code's light search for lower electronic states, and its standard one lowered none of 180 such states. In 139 defects, VASP's r²SCAN levels on the same structures differed by 0.02 eV on average (0.8% of the first layer's HSE06 gap). In 73 cases drawn at random, a wider search from another seed found a passivated form over 0.1 eV lower in r²SCAN for 21, by up to 3.44 eV (74% of its binding energy). In 69 cases, VASP's r²SCAN binding energy on the same structures differed by 0.03 eV on average (0.5%).", "notes": ["In HSE06's charge +2 and 0 the passivant isn't bonded to N283, as it is in the rest. A level between the two sorts moves the passivant, which may have a barrier.", "The lone interstitial: In HSE06's charge +1 it brings the new bonds Si87–H283 and C102–H283. In HSE06's charge −1 it brings the new bonds Si76–H283, Si81–H283, Si87–H283 and Si116–H283.", "Bare: At a level outside the gap of 4H-SiC, one of the two charges would in time give its carrier to those bands. It stays at the defect here, since this thin cell's gap is wider or its own atoms hold it.", "With the passivant: In charge +2 it lies 0.5 Å into the amorphous SiO₂ from interface 1, the Si face, (0001), of 4H-SiC under SiO₂."], "conventions": "Edges, levels and orbitals count from each functional's own valence edge of 4H-SiC, where that layer comes nearest to the bare defect, though a lone interstitial inside that layer counts from the edge at its own place. A built-in field makes that edge vary with depth, which moves any energy that changes the charge. A binding energy is what it takes to remove the passivant, and a reaction energy is negative where passivation gives energy off. An energy at an edge or at mid-gap has the Fermi level there in 4H-SiC, and each defect in its lowest held charge. Atoms keep their numbers in the clean stack, added ones follow those, and z runs across the layers. Each near atom is at its periodic image nearest the defect, so a bond may cross the cell's edge. An IAO charge is an atom's charge in our DFT code's intrinsic atomic orbitals.", "band_edges_eV": {"HSE06": {"4H-SiC": {"valence": 0.0, "conduction": 3.13}, "amorphous SiO₂": {"valence": -2.16, "conduction": 5.31}}, "HISS": {"4H-SiC": {"valence": 0.0, "conduction": 3.67}, "amorphous SiO₂": {"valence": -2.54, "conduction": 6.0}}, "TASK": {"4H-SiC": {"valence": 0.0, "conduction": 2.96}, "amorphous SiO₂": {"valence": -2.0, "conduction": 6.49}}, "r²SCAN": {"4H-SiC": {"valence": 0.0, "conduction": 2.6}, "amorphous SiO₂": {"valence": -1.75, "conduction": 4.61}}, "G₀W₀ from HSE06, in the bulk crystal, on HSE06's scale, with no like correction to the defect's levels": {"known_error": "G₀W₀'s edges aren't shown to be better than the hybrids'.", "4H-SiC": {"valence": -0.68, "conduction": 3.01}}}, "binding_energy_eV": {"against a free H atom": {"with both in charge +1": {"HSE06": 0.22, "HISS": 0.27, "r²SCAN": 0.31}, "with both in charge 0": {"HSE06": 3.24, "HISS": 3.34, "r²SCAN": 3.26}, "at the valence edge": {"HSE06": 2.79, "HISS": 3.1, "r²SCAN": 2.38}, "at mid-gap": {"HSE06": 1.72, "HISS": 1.77, "r²SCAN": 1.95}, "at the conduction edge": {"HSE06": 3.24, "HISS": 3.34, "r²SCAN": 3.25}}, "against interstitial H, as found at one place 7.0 Å into the 4H-SiC": {"at mid-gap, where HSE06 gives that the charge +1": {"HSE06": 1.61, "r²SCAN": 1.9}, "at the conduction edge, where HSE06 gives that the charge −1": {"HSE06": 2.02, "r²SCAN": 2.09}}}, "reaction_energy_at_mid-gap_eV": {"exchanging atoms with H₂ molecules": {"HSE06": 0.54, "HISS": 0.49, "r²SCAN": 0.39}}, "effect on the gap of 4H-SiC": {"bare, it has a deep level in the gap; with the passivant, it has a deep level in the gap": ["HSE06", "HISS", "TASK"], "bare, it has the charge +1 across the gap, as a fixed charge or an ionised donor; with the passivant, it has a deep level in the gap": ["r²SCAN"]}, "lowest_held_charges_as_the_Fermi_level_rises_through_that_gap": {"bare": {"HSE06": ["+1", "0"], "HISS": ["+1", "0"], "TASK": ["+1", "0"], "r²SCAN": ["+1"]}, "passivated": {"HSE06": ["+2", "0"], "HISS": ["+2", "0"], "TASK": ["+2", "0"], "r²SCAN": ["+2", "0"]}}, "charge_transition_levels_eV": {"bare": {"+1/0": {"HSE06": 3.09, "HISS": 3.4, "TASK": 2.86, "r²SCAN": 2.62}, "0/−1": {"HSE06": 3.43, "HISS": 3.92, "TASK": 3.39, "r²SCAN": 3.06}}, "passivated": {"+2/+1, which are never the lowest together in HSE06": {"HSE06": 2.57, "HISS": 2.83, "TASK": 2.05, "r²SCAN": 2.07}, "+2/0": {"HSE06": 1.32, "HISS": 1.58, "TASK": 0.79, "r²SCAN": 0.87}, "+1/0, which are never the lowest together in HSE06": {"HSE06": 0.07, "HISS": 0.33, "TASK": -0.47, "r²SCAN": -0.33}}}, "agreement_of_the_functionals": {"spread_of_the_binding_energy_at_mid-gap": "0.23 eV, or 13% of HSE06's binding energy", "all_give_the_reaction_with_the_elements_one_sign": true}, "bare_at_mid-gap_in_HSE06": [{"charge": "+1", "net_spin_moment_mu_B": 0, "atoms": [{"atom": "N283", "bonds_angstrom": {"Si167": 1.883, "Si169": 1.908, "Si147": 1.946, "Si174": 1.985}, "bond_angles_degrees": [107.3, 107.5, 109.7, 109.8, 110.4, 112.1], "iao_charge": -0.93}], "new_bonds_angstrom": {"Si147–N283": 1.95, "Si167–N283": 1.88, "Si169–N283": 1.91, "Si174–N283": 1.98}, "largest_move_of_a_host_atom_angstrom": {"within 5 Å": 0.11, "beyond": 0.06}, "included_correction_for_periodic_images_eV": 0.1}], "passivated_in_HSE06": [{"charge": "+2", "net_spin_moment_mu_B": 0, "atoms": [{"atom": "N283", "bonds_angstrom": {"Si167": 1.875, "Si169": 1.896, "Si147": 1.983, "Si174": 1.986}, "bond_angles_degrees": [105.9, 106.8, 108.9, 110.9, 111.3, 112.7], "iao_charge": -0.93}, {"atom": "H284", "bonds_angstrom": {"O232": 1.005}, "iao_charge": 0.42}], "new_bonds_angstrom": {"Si147–N283": 1.98, "Si167–N283": 1.88, "Si169–N283": 1.9, "Si174–N283": 1.99, "O232–H284": 1.0}, "largest_move_of_a_host_atom_angstrom": {"within 5 Å": 0.29, "beyond": 0.13}, "included_correction_for_periodic_images_eV": 0.51}, {"charge": "+1", "net_spin_moment_mu_B": 1, "atoms": [{"atom": "N283", "bonds_angstrom": {"H284": 1.111, "Si167": 1.841, "Si169": 1.855, "Si147": 1.856}, "bond_angles_degrees": [95.8, 95.9, 110.4, 115.2, 116.5, 118.3], "iao_charge": -0.89}, {"atom": "H284", "bonds_angstrom": {"N283": 1.111, "Si174": 1.761}, "bond_angles_degrees": [167.4], "iao_charge": 0.17}, {"atom": "Si174", "bonds_angstrom": {"O241": 1.604, "H284": 1.761, "C156": 1.861, "C161": 1.88}, "bond_angles_degrees": [93.9, 96.8, 109.8, 115.0, 118.5, 120.5], "iao_charge": 1.07, "iao_charge_in_the_clean_stack": 1.29}], "new_bonds_angstrom": {"Si147–N283": 1.86, "Si167–N283": 1.84, "Si169–N283": 1.85, "Si174–H284": 1.76, "N283–H284": 1.11}, "largest_move_of_a_host_atom_angstrom": {"within 5 Å": 0.5, "beyond": 0.37}, "hirshfeld_spins": {"Si174": 0.37, "N283": 0.17, "H284": 0.1, "C161": 0.06}, "hyperfine_couplings_MHz": [{"atom": "Si174", "isotope": "Si-29", "isotropic": -423.0, "principal_values": [-542.9, -363.3, -362.8]}, {"atom": "H284", "isotope": "H-1", "isotropic": -8.9, "principal_values": [-54.9, -53.7, 82.0]}, {"atom": "N283", "isotope": "N-14", "isotropic": 52.2, "principal_values": [41.6, 41.6, 73.3]}, {"atom": "O241", "isotope": "O-17", "isotropic": -36.8, "principal_values": [-53.6, -29.1, -27.8]}], "localised_orbitals": [{"eV": 0.41, "spin": "up", "filling": 1.0, "share_on_the_near_atoms": 0.85, "largest_shares": {"H284": 0.22, "Si174": 0.22, "N283": 0.14, "C161": 0.08}}, {"eV": 2.65, "spin": "down", "filling": 0.0, "share_on_the_near_atoms": 0.77, "largest_shares": {"Si174": 0.22, "H284": 0.2, "N283": 0.12, "C161": 0.05}}], "included_correction_for_periodic_images_eV": 0.1}, {"charge": "0", "net_spin_moment_mu_B": 0, "atoms": [{"atom": "N283", "bonds_angstrom": {"Si147": 1.762, "Si167": 1.776, "Si169": 1.785}, "bond_angles_degrees": [115.6, 116.0, 116.2], "iao_charge": -1.07}, {"atom": "H284", "bonds_angstrom": {"Si174": 1.443}, "iao_charge": -0.13}], "new_bonds_angstrom": {"Si147–N283": 1.76, "Si167–N283": 1.78, "Si169–N283": 1.78, "Si174–H284": 1.44}, "largest_move_of_a_host_atom_angstrom": {"within 5 Å": 0.92, "beyond": 0.48}, "included_correction_for_periodic_images_eV": 0.0, "near_atoms_angstrom": {"H284": [-0.12, -0.6, 0.96], "N283": [0.12, 0.6, -0.96], "Si174": [-0.51, -1.78, 0.24], "Si169": [1.73, 0.87, -0.25], "Si167": [-1.21, 1.55, -0.26], "O253": [1.56, 0.86, 1.36], "O238": [-1.39, 1.37, 1.37], "Si147": [0.06, 0.38, -2.71], "C161": [0.91, -2.68, -0.67], "C156": [-2.1, -1.94, -0.78], "C164": [3.0, -0.42, -0.82], "O241": [-0.95, -2.63, 1.57], "C151": [-2.9, 1.05, -0.89], "C154": [-0.82, 3.33, -0.71], "C157": [2.24, 2.59, -0.8], "Si215": [1.73, 1.05, 2.95], "C132": [1.31, -0.9, -3.29], "C131": [-1.64, -0.17, -3.32], "C125": [0.48, 2.09, -3.34]}}], "hydrogen's_vibrations_in_r²SCAN": {"charge": "0", "stretches_with_only_that_bond's_atoms_moving_per_cm": [{"bond": "Si174–H284", "length_angstrom": 1.444, "with_H": {"harmonic": 2449, "anharmonic_fundamental": 2390}, "with_D": {"harmonic": 1762, "anharmonic_fundamental": 1731}}], "harmonic_modes_of_its_H_with_all_other_atoms_held_per_cm": [688, 1082, 2418], "their_zero_point_energy_eV": {"H": 0.26, "D": 0.184}}, "higher_forms_with_the_passivant": {"charge +2": {"r²SCAN": [{"eV_higher": 0.09, "net_spin_moment_mu_B": 0, "new_bonds_angstrom": {"Si147–N283": 2.0, "Si167–N283": 1.85, "Si169–N283": 1.91, "Si174–N283": 2.0, "O238–H284": 1.03}}, {"eV_higher": 0.75, "net_spin_moment_mu_B": 0, "new_bonds_angstrom": {"Si147–N283": 1.98, "Si167–N283": 1.88, "Si169–N283": 1.86, "Si174–N283": 2.03, "O253–H284": 1.02}}, {"eV_higher": 0.78, "net_spin_moment_mu_B": 0, "new_bonds_angstrom": {"Si147–N283": 1.98, "Si167–N283": 1.89, "Si169–N283": 1.93, "Si174–N283": 1.9, "O241–H284": 0.99}}, {"eV_higher": 1.32, "net_spin_moment_mu_B": 0, "new_bonds_angstrom": {"C102–Si147": 2.28, "Si167–N283": 1.89, "Si169–N283": 1.91, "Si174–N283": 1.94, "N283–H284": 1.02}}, {"eV_higher": 1.38, "net_spin_moment_mu_B": 0, "new_bonds_angstrom": {"Si147–N283": 1.9, "Si167–N283": 1.87, "Si169–N283": 1.89, "N283–H284": 1.02}}, {"eV_higher": 1.56, "net_spin_moment_mu_B": 0, "new_bonds_angstrom": {"Si141–H284": 1.7, "Si147–N283": 1.97, "C156–H284": 1.11, "Si167–N283": 1.89, "Si169–N283": 1.92, "Si174–N283": 1.98}, "broken_bonds_angstrom": {"Si141–C156": 2.36}}, {"eV_higher": 1.63, "net_spin_moment_mu_B": 0, "new_bonds_angstrom": {"C131–H284": 1.11, "Si136–H284": 1.82, "Si147–N283": 1.92, "Si167–N283": 1.89, "Si169–N283": 1.92, "Si174–N283": 2.01}}, {"eV_higher": 1.69, "net_spin_moment_mu_B": 0, "new_bonds_angstrom": {"Si147–N283": 1.97, "C151–H284": 1.11, "Si167–N283": 1.87, "Si169–N283": 1.91, "Si172–H284": 1.7, "Si174–N283": 2.01}}, {"eV_higher": 1.89, "net_spin_moment_mu_B": 0, "new_bonds_angstrom": {"Si147–N283": 1.96, "Si167–N283": 1.87, "Si174–N283": 1.93, "N283–H284": 1.01}}, {"eV_higher": 2.19, "net_spin_moment_mu_B": 0, "new_bonds_angstrom": {"Si147–N283": 1.95, "Si169–N283": 1.89, "Si174–N283": 1.93, "N283–H284": 1.02}}]}, "charge +1": {"r²SCAN": [{"eV_higher": 0.13, "net_spin_moment_mu_B": 1, "new_bonds_angstrom": {"Si147–N283": 1.8, "Si167–N283": 1.76, "Si169–N283": 1.79, "O238–H284": 1.02}}, {"eV_higher": 0.32, "net_spin_moment_mu_B": 1, "new_bonds_angstrom": {"Si147–N283": 1.87, "Si167–N283": 1.88, "Si169–N283": 1.9, "Si174–N283": 1.94, "O241–H284": 0.97}, "broken_bonds_angstrom": {"Si174–O241": 2.5}}, {"eV_higher": 0.53, "net_spin_moment_mu_B": 1, "new_bonds_angstrom": {"Si147–N283": 1.89, "Si167–N283": 1.87, "Si169–N283": 1.88, "N283–H284": 1.03}}, {"eV_higher": 0.59, "net_spin_moment_mu_B": 1, "new_bonds_angstrom": {"Si147–H284": 1.73, "Si167–N283": 1.86, "Si169–N283": 1.89, "Si174–N283": 1.89, "N283–H284": 1.14}}, {"eV_higher": 0.65, "net_spin_moment_mu_B": 1, "new_bonds_angstrom": {"Si147–N283": 1.81, "Si167–N283": 1.8, "Si169–N283": 1.78, "O253–H284": 1.04}}, {"eV_higher": 0.78, "net_spin_moment_mu_B": 1, "new_bonds_angstrom": {"Si147–N283": 1.93, "C156–H284": 1.09, "Si167–N283": 1.86, "Si169–N283": 1.89, "Si174–N283": 2.05}, "broken_bonds_angstrom": {"C156–Si174": 2.93}}, {"eV_higher": 1.04, "net_spin_moment_mu_B": 1, "new_bonds_angstrom": {"Si147–N283": 1.95, "Si167–N283": 1.89, "Si169–N283": 1.91, "Si174–N283": 1.99}}]}, "charge 0": {"r²SCAN": [{"eV_higher": 1.61, "net_spin_moment_mu_B": 0, "new_bonds_angstrom": {"Si147–H284": 1.41, "Si167–N283": 1.79, "Si169–N283": 1.81, "Si174–N283": 1.78}}, {"eV_higher": 1.73, "net_spin_moment_mu_B": 0, "new_bonds_angstrom": {"Si141–H284": 1.8, "Si147–N283": 1.96, "Si150–H284": 1.84, "Si167–N283": 1.89, "Si169–N283": 1.89, "Si172–H284": 1.72, "Si174–N283": 2.01}}, {"eV_higher": 2.99, "net_spin_moment_mu_B": 0, "new_bonds_angstrom": {"Si147–N283": 1.75, "Si167–N283": 1.74, "Si169–N283": 1.76, "O238–H284": 1.01}}, {"eV_higher": 4.22, "net_spin_moment_mu_B": 0, "new_bonds_angstrom": {"Si141–H284": 1.42, "Si147–N283": 1.93, "Si167–N283": 1.85, "Si169–N283": 1.88, "Si174–N283": 2.22}, "broken_bonds_angstrom": {"Si141–C156": 3.23}}]}}, "run_times": ["r²SCAN relaxation in our DFT code, 19 runs (282 to 283 atoms): 48 to 201 s each on 16 vCPUs (AMD EPYC).", "search of the defect's forms with the learned potential PET-MAD, 6 runs (282 to 283 atoms): 379 to 900 s each on 16 vCPUs (AMD EPYC, Intel Xeon).", "r²SCAN single point with a search for lower states in our DFT code, 4 runs (282 to 283 atoms): 88 to 113 s each on 16 vCPUs (AMD EPYC).", "r²SCAN rough single points on the proposed forms in our DFT code, 18 runs (282 to 283 atoms): 47 to 130 s each on 16 vCPUs (AMD EPYC, AMD EPYC 9755, Intel Xeon 6975P-C).", "r²SCAN relaxation in our DFT code, 42 runs (282 to 283 atoms): 9 to 24 s each on one H100.", "relaxations with a learned potential, and not DFT, 15 runs (282 to 283 atoms): 7 to 17 s each on one shared H100.", "r²SCAN single point with a search for lower states in our DFT code, 8 runs (282 to 283 atoms): 11 to 15 s each on one H100.", "HSE06 relaxation in our DFT code, 6 runs (282 to 283 atoms): 197 to 437 s each on 16 vCPUs (AMD EPYC).", "HSE06 single point with a search for lower states in our DFT code, 4 runs (282 to 283 atoms): 28 to 41 s each on one H200.", "HSE06 relaxation in our DFT code, 11 runs (282 to 283 atoms): 14 to 28 s each on one H100.", "HSE06 single point with a search for lower states in our DFT code, 6 runs (282 to 283 atoms): 31 to 43 s each on one H100.", "HISS single point with a search for lower states in our DFT code, 6 runs (282 to 283 atoms): 46 to 67 s each on one H100.", "HISS single point with a search for lower states in our DFT code (282 atoms): 53 s on one H200.", "TASK single point with a search for lower states in our DFT code, 6 runs (282 to 283 atoms): 11 to 27 s each on one H100.", "TASK single point with a search for lower states in our DFT code (282 atoms): 84 s on 16 vCPUs (AMD EPYC).", "r²SCAN displacements of hydrogen in our DFT code (283 atoms): 730 s on 16 vCPUs (Intel Xeon Platinum 8259CL)."]}